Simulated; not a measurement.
{"formula": "Ag3PSe4", "space_group": "Pmn2_1", "property": "core-level binding energy in X-ray photoemission", "of": {"line": "Se 3d5/2"}, "method": {"name": "HSE06 without the valence electrons' spin–orbit coupling, with a core electron taken out of one atom in a supercell of 32 atoms, and the valence electrons relaxed (ΔSCF)", "program": "dft", "known_error": "In our tests without moments, this calculation in HSE06 put 15 measured lines of elements past Ti too low by 0.4 to 2.8 eV, so only differences between one element's crystals should be set against measurements."}, "notes": ["The hole leaves the supercell charged. The DFT code adds 0.28 eV for its periodic images, with the electrons' permittivity of 8.0 to 8.3 that it gives in r²SCAN.", "Counted from the valence band's top, an energy tells as much of that top as of the atom's charge, and a spectrum that is counted from the Fermi level would lie higher.", "The sites of Se are numbered as the structure lists them, and a value without a site is the mean over its atoms.", "The energies are the calculation's own, with no measured line to set their scale. In the supercell, the DFT code's search for a lower state of the electrons was off. Satellites, vibrations and surfaces are left out.", "The remaining notes are on the crystal's structure and ground state.", "r²SCAN puts Cu's and Ag's filled d levels too high, so such a compound's gap is typically 0.6 to 1.1 eV too narrow, and can close."], "caution": "The crystal's structure or ground state is in some doubt; see the notes after the results.", "structure": {"cell": {"a": 7.959, "b": 7.343, "c": 6.674}, "sites": [["Ag", "2a", 0, 0.1622, 0], ["Ag", "4b", 0.2045, 0.2793, 0.3778], ["P", "2a", 0, 0.7984, 0.4077], ["Se", "2a", 0, 0.0645, 0.5694], ["Se", "2a", 0, 0.8105, 0.0744], ["Se", "4b", 0.2252, 0.6372, 0.5032]], "relaxed_in": "r²SCAN", "starting_structure": "a calculated one from the Materials Project"}, "values": {"binding_energy_from_the_valence_band_top_eV": 53.15, "binding_energy_from_the_valence_band_top_by_site_eV": {"Se1": 53.21, "Se2": 53.05, "Se3": 53.17}, "counted_from": "the valence band's top"}, "ground_state": {"method": "r²SCAN", "program": "dft", "energy_above_hull_meV_per_atom": 2, "magnetic_order": "none"}, "notes_on_the_results": {"notes": ["The same calculation in plain r²SCAN gives a mean of 54.47 eV. Part of that difference is the core's own, and alike in all of the element's crystals.", "The remaining notes are on the crystal's structure and ground state.", "The crystal's relaxation moved far from the starting structure."]}, "run_times": {"this_property": ["HSE06 single point (16 atoms, 32 k-points): 1.8 min on 16 vCPUs (AMD EPYC).", "r²SCAN DFPT permittivity and Born charges with their ground state (16 atoms, 96 k-points, further k-points of its own for the field's response): 77 s on 16 vCPUs (AMD EPYC).", "pydefect, image-charge correction: 1 s on 4 vCPUs (Intel Xeon).", "HSE06 ΔSCF core-level binding energy from a ground state and a spin-polarised core-hole run, 3 runs (32 atoms, 16 k-points): 19 to 38 min each on 32 vCPUs (AMD EPYC), summing to 80 min.", "r²SCAN single point (16 atoms, 32 k-points): 10 s on 4 vCPUs (AMD EPYC).", "r²SCAN ΔSCF core-level binding energy from a ground state and a spin-polarised core-hole run, 3 runs (32 atoms, 16 k-points): 83 s to 1.8 min each on 16 vCPUs (AMD EPYC), summing to 4.6 min.", "Together these used 45 vCPU-hours."]}}